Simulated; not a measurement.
{"formula": "WIr5Ga4", "space_group": "P4/mmm", "property": "optical response and colour of a metal", "method": {"name": "r²SCAN", "program": "dft", "known_error": "In our tests on 21 metals, its reflectance near 633 nm missed the measured one by 4 percentage points in the median, but by 19 to 28 in copper, TiN and AuAl₂, and in an earlier test by 38 in VN."}, "notes": ["The spectrum is that of independent particles, without local fields or spin–orbit coupling. The free electrons' damping isn't calculated, but taken as 0.1 eV. The transitions between bands are smeared by 0.1 eV, and their lifetimes, which would smooth peaks and dips, are left out.", "A reflectance is a flat surface's at normal incidence, and the colour is that of its mirror reflection in daylight. They and ε are means over polarisations. The film is free-standing and has that mean ε, and the sunlight is AM1.5G. The sphere is far smaller than the wavelength, and a value for a range is a mean over photon energy.", "The lowest plasmon is taken as the first energy at which ε₁ rises through zero with an ε₂ under 2, or under 5 if that zero is sharp. The strongest peak of energy loss can lie far higher. Over 8 eV ε₁ often grazes zero, so the plasmon can be many eV wide, and another zero could have counted. Its energy hasn't been tested against measurement."], "structure": {"cell": {"a": 2.887, "c": 16.861}, "sites": [["W", "1a", 0, 0, 0], ["Ir", "1d", 0.5, 0.5, 0.5], ["Ir", "2h", 0.5, 0.5, 0.1093], ["Ir", "2h", 0.5, 0.5, 0.3044], ["Ga", "2g", 0, 0, 0.2089], ["Ga", "2g", 0, 0, 0.4028]], "relaxed_in": "r²SCAN", "starting_structure": "a calculated one from the Alexandria database"}, "values": {"unscreened_plasma_energy_of_free_electrons_eV": 5.44, "least_unscreened_plasma_energy_over_polarisations_eV": 5.13, "polarisation_of_plasmon_and_onset": "none, as they are those of the mean ε", "lowest_plasmon_eV": 22.75, "interband_onset_eV": null, "reflectance_percent": {"450 nm": 46, "550 nm": 52, "633 nm": 58, "650 nm": 58}, "permittivity_at_633_nm": {"ε1": -1.4, "ε2": 17}, "interband_ε2": {"0.5 eV": 64, "0.75 eV": 57, "1 eV": 35, "1.25 eV": 25, "1.5 eV": 21, "2 eV": 16, "3 eV": 15, "5 eV": 9.2}, "plasmonic_quality_−ε1/ε2_at_633_nm": 0.08, "colour_CIELAB": {"L*": 77, "a*": 3, "b*": 7, "C*": 8}, "sunlight_absorbed_by_an_opaque_piece_percent": 40, "daylight_through_a_10_nm_film_percent": 29, "width_of_hyperbolic_range_eV": 0.0, "absorption_of_a_small_sphere_in_water_um2_per_um3": {"400 to 700 nm": 15, "700 to 1350 nm": 5.2}, "mean_interband_ε2_from_800_to_2500_nm": 39}, "ground_state": {"method": "r²SCAN", "program": "dft", "energy_above_hull_meV_per_atom": 66, "magnetic_order": "none"}, "notes_on_the_results": {"notes": ["The free electrons' plasma energy is 5.44 eV (5.6 across c and 5.1 along c). The mean ε₁ first rises through zero at 2.13 eV, but with an ε₂ of 15 that is too damped to count as a plasmon. The lowest zero that is sharp, or has little loss, is the plasmon at 22.75 eV.", "The mean ε₂ of the transitions between bands is already over 1 at 0.3 eV, the lowest energy that is looked at, so no onset is given. A clear window, in which it stays under 1 just above the plasmon, is looked for only where the plasmon lies under 5 eV.", "At 633 nm, by axis, ε is 4.8 + 20i across c and −14 + 12i along c. Depending on the polarisation, it reflects 50% across c and 73% along c, a contrast of 23 points.", "The absorption of a small sphere of it in water has no strong, clear peak between 0.5 and 5 eV, but rises to 50 μm² per μm³ by 5 eV. The sphere's plasmon needs ε₁ near −3.5 and a small ε₂.", "From 1.37 eV to 2.58 eV, ε₁ is negative for one polarisation and positive for another, and that is the widest of several such stretches. But to count as hyperbolic it has to be larger in size than ε₂ in both, and no such range is 0.05 eV wide. Within that stretch it comes nearest at 2.32 eV, where ε is 5.8 + 18i across c and −4.5 + 8.0i along c."]}, "run_times": {"this_property": ["r²SCAN single point with independent-particle optics (10 atoms, 484 k-points, 242-point k-mesh for the optics, 152 bands, k·p interpolation between the k-points): 2.1 min on 4 vCPUs (Intel Xeon)."]}}